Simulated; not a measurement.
{"formula": "SrBiCuSe3", "space_group": "P2_1/m", "property": "Bader charges", "method": {"name": "r²SCAN+rVV10, with Bader's analysis of the density", "program": "our DFT code", "known_error": "In our tests on over 100 crystals, our DFT code's and VASP's mean charges of an element differed by 0.01 e in the median, and by about 0.3 e at most, in perchlorates, where our DFT code's match a calculation with all the electrons."}, "notes": ["Sites are numbered by element in the order of the structure's list, and are given only where an element's atoms differ by 0.05 e or more.", "A Bader charge is not an oxidation state: in a salt it's usually smaller, and in an alloy it also counts how the atoms share the space.", "Our own script averages the atoms' charges, and gives any maximum of the density on a bond between two like atoms of a non-metal or metalloid to those atoms.", "The values leave out spin–orbit coupling.", "The remaining notes are on the crystal's structure and ground state.", "The ground state's two gaps alone don't show whether spin–orbit coupling has inverted the bands.", "r²SCAN+rVV10 puts Cu's and Ag's filled d levels too high, so such a compound's gap is typically 0.6 to 1.1 eV too narrow, and can close.", "With spin–orbit coupling a gap in r²SCAN+rVV10 is usually too narrow, unless the bands are inverted, so it needn't be nearer the real one than the gap without."], "structure": {"cell": {"a": 8.704, "b": 4.108, "c": 8.971, "beta": 102.7}, "sites": [["Sr", "2e", 0.1774, 0.25, 0.2408], ["Bi", "2e", 0.6671, 0.25, 0.1624], ["Cu", "2e", 0.0724, 0.25, 0.5751], ["Se", "2e", 0.1025, 0.25, 0.8668], ["Se", "2e", 0.5707, 0.25, 0.8261], ["Se", "2e", 0.7842, 0.25, 0.4894]], "relaxed_in": "r²SCAN+rVV10", "starting_structure": "a calculated one from the Alexandria database"}, "values": {"mean_charges_e": {"Sr": 1.51, "Bi": 1.22, "Cu": 0.3, "Se": -1.01}, "charges_of_unlike_sites_e": {"Se1": -1.07, "Se2": -1.01, "Se3": -0.95}, "mean_basin_volumes_Å3": {"Sr": 19.4, "Bi": 22.7, "Cu": 14.0, "Se": 33.2}}, "ground_state": {"method": "r²SCAN+rVV10", "program": "our DFT code", "energy_above_hull_meV_per_atom": 25, "magnetic_order": "none"}, "run_times": {"this_property": ["Our DFT code, r²SCAN+rVV10 single point with Bader charges (12 atoms, 140 k-points): 18 s on 16 vCPUs (AMD EPYC)."]}}